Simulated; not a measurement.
{"formula": "NaCuTe", "space_group": "P4/nmm", "property": "Seebeck coefficient against doping and temperature", "of": {"carriers": "holes"}, "method": {"name": "Boltzmann equation at a constant relaxation time, on r²SCAN's bands with spin–orbit coupling", "program": "The DFT code and BoltzTraP2 26.3.1", "known_error": "In our only tests with gaps over 1 eV in r²SCAN, on three oxides and TiCoSb, whose gaps reach 2.2 eV, it fell short of all 14 measured coefficients, typically by a third."}, "notes": ["BoltzTraP2 interpolated the bands from 195 k-points that symmetry leaves distinct, and misses further points near the edges by about 1 meV.", "Each mass is that of one parabolic band with as many holes and the same conductivity or Seebeck coefficient.", "The values without an axis are for grains of all orientations side by side.", "While one sign of carrier conducts, the coefficient depends on how the relaxation time changes with energy, and not on its length. The second set of values has scattering in proportion to the density of states, which in doped crystals missed measurements by more, nearly always falling short, and sometimes had the wrong sign.", "Doping only moves the Fermi level in the static crystal's bands, which is crude at 10²¹ per cm³. Phonon drag and polarons are left out, and whether the crystal can be so doped or so heated isn't calculated.", "The remaining notes are on the crystal's structure and ground state.", "A real form can lie above another if it is made at high pressure or temperature. DFT can also misrank two forms, as r²SCAN puts rutile above anatase, and hcp Co above bcc.", "r²SCAN puts Cu's and Ag's filled d levels too high, so such a compound's gap is typically 0.6 to 1.1 eV too narrow, and can close.", "With spin–orbit coupling a gap in r²SCAN is usually too narrow, so it needn't be nearer the real one than the gap without."], "caution": "Some of these results are doubtful; see the notes after them.", "structure": {"origin_choice": 2, "cell": {"a": 4.361, "c": 7.106}, "sites": [["Na", "2c", 0.25, 0.25, 0.3261], ["Cu", "2a", 0.75, 0.25, 0], ["Te", "2c", 0.25, 0.25, 0.7781]], "relaxed_in": "r²SCAN", "starting_structure": "a measured one from the Crystallography Open Database"}, "values": {"net_doping_per_cm3": [1e+18, 1e+19, 1e+20, 1e+21], "seebeck_coefficient_microvolt_per_K": {"300 K": [412, 229, 114, 48], "600 K": [568, 374, 208, 91], "900 K": [650, 461, 276, 127]}, "seebeck_coefficient_with_scattering_by_density_of_states_microvolt_per_K": {"300 K": [320, 138, 30, 13], "600 K": [444, 250, 92, 31], "900 K": [448, 331, 154, 54]}, "seebeck_coefficient_by_axis_microvolt_per_K": {"a": {"300 K": [410, 227, 113, 51], "600 K": [568, 375, 210, 96], "900 K": [656, 465, 280, 132]}, "c": {"300 K": [429, 245, 116, 17], "600 K": [562, 367, 190, 38], "900 K": [601, 427, 236, 65]}}, "conductivity_over_relaxation_time_1e18_per_ohm_m_s": {"300 K": [0.057, 0.53, 4.0, 30], "600 K": [0.041, 0.41, 3.7, 28], "900 K": [0.034, 0.34, 3.2, 27]}, "conductivity_over_relaxation_time_by_axis_1e18_per_ohm_m_s": {"a": {"300 K": [0.076, 0.71, 5.3, 40], "600 K": [0.055, 0.54, 4.9, 39], "900 K": [0.046, 0.46, 4.4, 37]}, "c": {"300 K": [0.018, 0.17, 1.5, 8.1], "600 K": [0.014, 0.14, 1.3, 6.8], "900 K": [0.011, 0.1, 0.98, 5.7]}}, "undoped_seebeck_coefficient_microvolt_per_K": {"600 K": -572, "900 K": -407}, "undoped_seebeck_coefficient_with_scattering_by_density_of_states_microvolt_per_K": {"600 K": -893, "900 K": -603}, "undoped_seebeck_coefficient_by_axis_microvolt_per_K": {"a": {"600 K": -464, "900 K": -324}, "c": {"600 K": -835, "900 K": -612}}, "undoped_conductivity_over_relaxation_time_1e18_per_ohm_m_s": {"600 K": 9e-05, "900 K": 0.0059}, "undoped_conductivity_over_relaxation_time_by_axis_1e18_per_ohm_m_s": {"a": {"600 K": 9.6e-05, "900 K": 0.0063}, "c": {"600 K": 7.9e-05, "900 K": 0.0051}}, "undoped_carriers_of_each_sign_per_cm3": {"600 K": 430000000000000.0, "900 K": 3.3e+16}, "fermi_level_below_the_valence_band_top_eV": {"300 K": [-0.06, 0.01, 0.11, 0.3], "600 K": [-0.19, -0.07, 0.07, 0.28], "900 K": [-0.36, -0.18, 0.01, 0.26]}, "conductivity_mass_in_electron_masses": {"300 K": [0.5, 0.53, 0.7, 0.95], "600 K": [0.68, 0.69, 0.77, 1.0], "900 K": [0.82, 0.83, 0.87, 1.1]}, "seebeck_mass_in_electron_masses": {"300 K": [0.53, 0.57, 0.91, 1.6], "600 K": [0.89, 0.91, 1.1, 1.6], "900 K": [1.2, 1.2, 1.3, 1.6]}, "highest_power_factor_over_relaxation_time_1e10_W_per_m_K2_s": {"300 K": 7.6, "600 K": 24, "900 K": 43}, "doping_at_that_power_factor_per_cm3": {"300 K": 5e+20, "600 K": 7e+20, "900 K": 1e+21}, "seebeck_coefficient_at_that_power_factor_microvolt_per_K": {"300 K": 65, "600 K": 107, "900 K": 130}, "with_a_coefficient_of_at_least_100_microvolt_per_K": {"highest_power_factor_over_relaxation_time_1e10_W_per_m_K2_s": {"300 K": 5.9}, "doping_at_that_power_factor_per_cm3": {"300 K": 2e+20}, "seebeck_coefficient_at_that_power_factor_microvolt_per_K": {"300 K": 101}}, "gap_of_these_bands_eV": 1.07}, "ground_state": {"method": "r²SCAN", "program": "dft", "energy_above_hull_meV_per_atom": 34, "magnetic_order": "none"}, "notes_on_the_results": {"notes": ["The bands have a gap of 1.07 eV, against a gap of 1.23 eV without spin–orbit coupling.", "Within 0.3 eV of their top, the valence bands have maxima at Γ (one valley) and at Γ (one valley, 0.20 eV lower).", "The undoped values hang on the gap, and the coefficient above all on the assumption that electrons and holes have the same relaxation time. At 600 and 900 K they hold only for a perfect crystal, since a real one's defects can outnumber so few carriers. At 600 K the coefficient can be tens of μV/K off, since the sums count no state over 18 kT from the Fermi level. At 300 K the gap is too wide for the sums to give them.", "The highest power factor is sought among the dopings of 10¹⁷ to 10²¹ per cm³ that give the coefficient the carriers' own sign, and leave the Fermi level within 0.5 eV of the gap. At 300 K its coefficient is under 100 μV/K in size, so the carriers' own conduction of heat would leave a poor thermoelectric.", "The remaining notes are on the crystal's structure and ground state.", "Another structure of this formula, one built by analogy with a form of KCuTe, in space group P6_3/mmc, lies 16 meV per atom below the crystal."]}, "run_times": {"this_property": ["r²SCAN+SOC single point with band energies, 3 runs (6 atoms, 64 k-points): from 7 s (bands at 40 k-points) to 8 s (bands at 73 k-points) on 16 vCPUs (AMD EPYC), summing to 23 s.", "r²SCAN+SOC single point with band energies (6 atoms, 64 k-points, bands at 17 k-points): 29 s on 4 vCPUs (Intel Xeon).", "BoltzTraP2, band interpolation and Boltzmann transport (6 atoms, 7 bands, 195 irreducible k-points): 13 s on 4 vCPUs (AMD EPYC).", "BoltzTraP2, band interpolation and search for valleys (6 atoms, 7 bands, 195 irreducible k-points): 12 s on 4 vCPUs (AMD EPYC).", "Together these used 9.7 vCPU-minutes."]}}